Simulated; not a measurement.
{"formula": "BeO", "space_group": "P4_2/mnm", "property": "point defect", "of": {"defect": "Mg on Be's site"}, "method": {"name": "HSE06 supercell at one k-point, with the atoms held where r²SCAN left them after a search in PBEsol, and corrected for its size", "program": "VASP 6.6.1, with our DFT code for the band gap and the permittivities, and pydefect 0.10.1 for the correction", "known_error": "This sort of defect wasn't checked systematically, but donors' levels deeper than 0.1 eV were 0.3 eV from measured ones on average, and anion vacancies' 0.5 eV."}, "notes": ["Charges from +2 to −2 were calculated, in a supercell of 128 atoms whose images lie 10.7 Å apart. There, at one mean-value k-point, away from Γ, VASP relaxed 15 defect structures with PBEsol, and then, with r²SCAN, the best at each charge that the defect held. A relaxation stops, often at its first step in the second functional, once it is predicted to gain under 4 meV more in the first or 8 meV in the second, and that gain is counted. One that runs out of steps may have up to 50 meV left. The size correction (after Kumagai and Oba) uses a static permittivity of 5.7 to 7.3 by axis.", "An electron that might trap itself beside it wasn't sought.", "The remaining notes are on the crystal's structure and ground state.", "A real form can lie above another if it is made at high pressure or temperature. DFT can also misrank two forms, as r²SCAN puts rutile above anatase, and hcp Co above bcc.", "The gap in r²SCAN is typically 20 to 30% too narrow, by our tests."], "caution": "Some of these results are doubtful; see the notes after them.", "structure": {"cell": {"a": 4.604, "c": 2.683}, "sites": [["Be", "4f", 0.1733, 0.1733, 0], ["O", "4g", 0.1889, 0.8111, 0]], "relaxed_in": "r²SCAN", "starting_structure": "a calculated one from the Materials Project"}, "values": {"stable_charges": null, "transition_levels": null}, "ground_state": {"method": "r²SCAN", "program": "our DFT code", "energy_above_hull_meV_per_atom": 15, "magnetic_order": "none"}, "notes_on_the_results": {"notes": ["VASP then ran HSE06 on four of the defect's structures and on the perfect cell, with the atoms held. Those are the states that were stable in r²SCAN or might become so, and the hybrid hasn't tested any other charge. The valence-band top is the perfect cell's highest level, moved by r²SCAN's step from its k-point to the true top, and the gap of 9.1 eV is HSE06's by our DFT code.", "Its levels in HSE06 aren't settled, since the study in r²SCAN, with self-interaction taken out, traps a hole on it, and the hybrid binds it less than that study does, and by under 0.6 eV if at all, on a structure from that study.", "Counting from the valence-band top, the study from r²SCAN's energies, in the same gap, has (+1/0) at 0.69 eV; (0/−2) at 8.71 eV. That study's energy at a charge of +1 isn't plain r²SCAN's, whose self-interaction tends to spread a carrier. The trapped hole's energy is taken from its orbital, as calculated in the same structure without that carrier. Not all of that study's levels are settled.", "These further numbers aren't settled. By HSE06's own states, at +1, 0, −1 and −2, (+1/0) lies 0.28 eV inside the valence band, and (0/−2) lies 0.53 eV below the conduction-band bottom.", "The remaining notes are on the crystal's structure and ground state.", "The crystal lies 15 meV per atom above another structure of this formula, a measured one (COD 9008861) in space group P6_3mc."]}, "run_times": {"this_property": ["Our DFT code, r²SCAN single point (8 atoms, 160 k-points): 4 s on 4 vCPUs (AMD EPYC).", "Our DFT code, HSE06 single point with band energies (8 atoms, 108 k-points, bands at 1 k-point): 7 s on 16 vCPUs (AMD EPYC).", "Our DFT code, r²SCAN single point with band energies (8 atoms, 539 k-points, bands at 4 k-points): 5 s on 4 vCPUs (AMD EPYC).", "Our DFT code, r²SCAN DFPT Γ-point phonons, permittivity and Born charges with their ground state (8 atoms, 160 k-points, further k-points of its own for the field's response): 12 s on 4 vCPUs (AMD EPYC).", "pydefect, finite-size charge corrections, 24 runs: 1 to 5 s each on 4 vCPUs, summing to 55 s.", "Its runs, timed or not, include those on the perfect crystal, and the semilocal search for the defect's structures."]}}